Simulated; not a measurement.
{"formula": "BaSn2S3", "space_group": "Pm", "property": "relaxed structure and formation energy", "method": {"name": "r²SCAN+rVV10", "program": "dft"}, "notes": ["A learned potential took the relaxation's first steps, and DFT finished it. No distortion of lower symmetry was looked for, except any that an order of spins or orbitals brings, so the crystal may be unstable against one.", "The values with spin–orbit coupling rest on a further run, with no atom moved. All the others leave it out.", "The hull is built from a list of measured and predicted phases of these elements, in the same method. Most of those were relaxed by a learned potential and then loosely by DFT, which in a few left the potential's cell as it was.", "A label such as Ba1 counts that element's sites, in the structure's order.", "The formation energy is relative to bcc Ba, grey Sn and orthorhombic S₈."], "caution": "Some of these results are doubtful; see the notes after them.", "structure": {"cell": {"a": 11.63, "b": 4.198, "c": 13.129, "beta": 90.43}, "sites": [["Ba", "1a", 0, 0, 0], ["Ba", "1a", -0.0002, 0, 0.6709], ["Ba", "1a", 0.0075, 0, 0.3323], ["Ba", "1a", 0.5071, 0, 0.4446], ["Sn", "1a", 0.5109, 0, 0.76], ["Sn", "1a", 0.4917, 0, 0.0986], ["Sn", "1b", 0.2387, 0.5, 0.6049], ["Sn", "1b", 0.2464, 0.5, 0.9254], ["Sn", "1b", 0.2487, 0.5, 0.254], ["Sn", "1b", 0.7201, 0.5, 0.8609], ["Sn", "1b", 0.7299, 0.5, 0.1899], ["Sn", "1b", 0.7385, 0.5, 0.5129], ["S", "1a", 0.2368, 0, 0.482], ["S", "1a", 0.2475, 0, 0.1278], ["S", "1a", 0.256, 0, 0.8001], ["S", "1a", 0.7211, 0, 0.6384], ["S", "1a", 0.7266, 0, 0.9836], ["S", "1a", 0.7379, 0, 0.3176], ["S", "1b", 0.4546, 0.5, 0.6308], ["S", "1b", 0.4553, 0.5, 0.9653], ["S", "1b", 0.4564, 0.5, 0.2767], ["S", "1b", 0.9365, 0.5, 0.8333], ["S", "1b", 0.9482, 0.5, 0.1666], ["S", "1b", 0.9497, 0.5, 0.5022]], "relaxed_in": "r²SCAN+rVV10", "before_relaxation": {"source": "a calculated one from the Alexandria database", "space_group": "Pm", "cell": {"a": 11.884, "b": 4.259, "c": 13.229, "beta": 90.8}, "sites": [["Ba", "1a", 0, 0, 0], ["Ba", "1a", 0.0025, 0, 0.6692], ["Ba", "1a", 0.0111, 0, 0.3318], ["Ba", "1a", 0.5158, 0, 0.4342], ["Sn", "1a", 0.4974, 0, 0.7567], ["Sn", "1a", 0.4987, 0, 0.0865], ["Sn", "1b", 0.2452, 0.5, 0.5891], ["Sn", "1b", 0.2544, 0.5, 0.9169], ["Sn", "1b", 0.2593, 0.5, 0.2408], ["Sn", "1b", 0.7296, 0.5, 0.8536], ["Sn", "1b", 0.7393, 0.5, 0.1855], ["Sn", "1b", 0.7475, 0.5, 0.5126], ["S", "1a", 0.2474, 0, 0.4655], ["S", "1a", 0.2562, 0, 0.1127], ["S", "1a", 0.2631, 0, 0.7877], ["S", "1a", 0.7307, 0, 0.6356], ["S", "1a", 0.7321, 0, 0.9793], ["S", "1a", 0.7451, 0, 0.3128], ["S", "1b", 0.4592, 0.5, 0.6213], ["S", "1b", 0.4639, 0.5, 0.9491], ["S", "1b", 0.4668, 0.5, 0.2629], ["S", "1b", 0.9473, 0.5, 0.8328], ["S", "1b", 0.9572, 0.5, 0.1665], ["S", "1b", 0.9583, 0.5, 0.5007]]}}, "values": {"formation_energy_eV_per_atom": -1.151, "energy_above_hull_meV_per_atom": 53, "cohesive_energy_eV_per_atom": 4.22, "band_gap_eV": 0.97, "gap_is_direct": true, "least_direct_gap_eV": 0.97, "density_g_per_cm3": 4.88, "volume_Å3_per_atom": 26.7, "magnetic_order": "none", "formation_energy_with_spin_orbit_eV_per_atom": -1.145, "band_gap_with_spin_orbit_eV": 0.95, "least_direct_gap_with_spin_orbit_eV": 0.95, "dimensions_of_bonding": 3, "is_polar": true, "nearest_neighbours_Å": {"Sn–S": 2.43, "Ba–S": 3.08}, "neighbours": {"Ba1 and Ba3": "6 S at 3.09 to 3.32 Å [1 more S at 3.89 to 3.98 Å]", "Ba2 and Ba4": "7 S at 3.08 to 3.72 Å and 2 Sn at 3.52 to 3.59 Å", "Sn1": "4 S (2 at 2.77, 1 at 2.93 and 1 at 3.01 Å) and 2 Sn at 3.47 Å [SnS₄, all to one side, with angles of 82, 83, 98 and 157°; 2 more S at 3.48 Å]", "Sn2": "6 S at 2.76 to 3.17 Å", "Sn3 and Sn8": "5 S (3 at 2.46 to 2.68 and 2 at 3.31 to 3.32 Å) [SnS₃ trigonal pyramid; 1 more S at 3.61 to 3.66 Å]", "Sn4 and Sn5": "3 S at 2.43 to 2.67 Å [SnS₃ trigonal pyramid]", "Sn6": "3 S (1 at 2.55 and 2 at 2.65 Å) and 2 Sn at 3.47 Å [SnS₃, with angles of 94 and 105°]", "Sn7": "3 S (1 at 2.56 and 2 at 2.69 Å) [SnS₃ trigonal pyramid]", "S1": "2 Sn at 2.65 Å (105° apart) and 3 Ba (1 at 3.18, 1 at 3.30 and 1 at 3.72 Å)", "S2": "3 Sn (2 at 2.67 and 1 at 2.87 Å) and 1 Ba at 3.32 Å", "S3": "5 Sn (2 at 2.67, 1 at 3.01 and 2 at 3.32 Å, the nearest two 104° apart) and 1 Ba at 3.42 Å", "S4": "3 Sn (2 at 2.68 and 1 at 2.93 Å) and 2 Ba at 3.27 and 3.55 Å", "S5": "3 Sn (2 at 2.65 and 1 at 3.13 Å, the nearest two 105° apart) and 1 Ba at 3.18 Å", "S6": "4 Sn (2 at 2.69 and 2 at 3.31 Å, the nearest two 103° apart) and 2 Ba at 3.14 and 3.17 Å", "S7": "3 Sn (1 at 2.53 and 2 at 2.77 Å) and 2 Ba at 3.28 Å", "S8": "3 Sn (1 at 2.48 and 2 at 2.76 Å)", "S9": "3 Sn (1 at 2.43 and 2 at 3.17 Å) and 2 Ba at 3.10 Å", "S10, S11 and S12": "1 Sn at 2.46 to 2.56 Å and 4 Ba at 3.08 to 3.14 Å"}, "lowest_mixture_of_other_formulas": [{"formula": "BaSnS2", "space_group": "P2_1/c", "share_of_atoms": 0.667, "formation_energy_eV_per_atom": -1.53, "structure_is_from": "the Materials Project"}, {"formula": "SnS", "space_group": "Pnma", "share_of_atoms": 0.333, "formation_energy_eV_per_atom": -0.522, "structure_is_from": "the Materials Project"}], "energy_above_that_mixture_meV_per_atom": 43}, "measured": ["Measured on BaSn2S3 (monoclinic): density 4.88 g/cm³ (calculated from X-ray cell).", "Measured on BaSn2S3 (α, orthorhombic): density 4.828 g/cm³ (powder, experimental, below X-ray density).", "Measured on BaSn2S3 (P21/m): volume 26.70 Å³/atom (diffraction)."], "notes_on_the_results": {"notes": ["Through its 6 to 7 S, each Ba shares faces with 0 to 1 Ba and 0 to 1 Sn, edges with 2 to 4 Ba and 2 to 5 Sn, and corners with 4 to 6 Ba and 2 to 8 Sn. Through its 3 to 6 S, each Sn shares a face with 0 to 1 Ba, edges with 0 to 6 Ba and 0 to 5 Sn, and corners with 0 to 4 Ba and 2 to 8 Sn (Sn–S–Sn 98 to 168°).", "The crystal lies 53 meV per atom above another structure of this formula, a measured one (COD 2106925) in space group P2_1/m. That structure has a formation energy of −1.204 eV per atom and 27.0 Å³ per atom, and is listed with 36 atoms in its primitive cell. On its own mesh of k-points, that structure's gap is 1.5 eV in r²SCAN+rVV10.", "No moments survive from a start with parallel spins.", "The band gap is direct, at the zone-boundary point k = (0, 0, 0.5). Here k is in the reciprocal axes of the conventional cell.", "At its size, the gap in r²SCAN+rVV10 is typically 20 to 40% too narrow, by our tests, and can be under half the real one."], "on_the_method": {"known_error": "On compounds with a large volume per atom in our tests, it missed measured formation enthalpies by 0.06 eV per atom and volumes by 1.7% on average. Its competing phases and elements may have used any of our builds. Put on one zero, their energies agreed within 0.13 meV per atom in nine of ten, but about one magnetic run in fifty ended in another state."}}, "run_times": {"relaxation_and_ground_state": ["The learned potential PET-MAD, first guess at the structure, which DFT may not use (24 atoms): 15 s on 4 vCPUs (AMD EPYC).", "r²SCAN+rVV10 single point, 2 runs (24 atoms): 14 s (20 k-points, spin-polarised) and 21 s (72 k-points) on 16 vCPUs (AMD EPYC).", "r²SCAN+rVV10 single point (24 atoms, 20 k-points): 20 s on 4 vCPUs (AMD EPYC).", "r²SCAN+rVV10 relaxation (24 atoms, 36 k-points, 12 steps): 75 s on 16 vCPUs (AMD EPYC).", "r²SCAN+rVV10 single point with band energies, 2 runs (24 atoms, 48 k-points): 14 s (bands at 17 k-points) and 57 s (bands at 91 k-points) on 16 vCPUs (AMD EPYC).", "r²SCAN+rVV10+SOC single point with band energies (24 atoms, 20 k-points, bands at 9 k-points): 28 s on 16 vCPUs (AMD EPYC).", "Together these used 58 vCPU-minutes."]}}